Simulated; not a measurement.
{"formula": "Ba5(PO4)3Cl", "space_group": "P6_3/m", "property": "orbital make-up of the electronic states", "method": {"name": "r²SCAN, with Löwdin's projections of the states", "program": "our DFT code", "known_error": "In our tests on 61 crystals, our DFT code and VASP agreed within 0.05 eV on a centre and 1 point on a share nine times in ten, but another choice of orbitals often changes a share by 10 to 60% of itself, and typically moves a centre by 0.1 eV, or by 0.3 for an early metal's d and 0.7 for a metal's p."}, "notes": ["Our DFT code projects the states on free atoms' orbitals, made orthogonal by Löwdin's method, and our own script averages over energy, so counts and shares are approximate.", "A shell's centre is the mean energy of the middle 80% of its filled states, over all its element's atoms, and its marks are the means around their 10% and 90% points. Its count includes its share of the bonds, so a formally empty shell has one too.", "What a shell has below the lowest energy that is counted, as in the 2s bands of N, O and F, is left out, so its count can be short.", "Energies are from the valence-band top, and states are counted down to −12 eV, or −17 for Ba 5p. A shell may have gaps between its marks, so its centre is a mean and needn't be a level. Weight in a distant band can pull a mark far out, and the centre too.", "The shares of the highest filled and the lowest empty state are means over any states that are degenerate with them. Those within 0.3 eV can differ, since a flatter band nearby can outweigh that state.", "The rest of the states lies in shells that aren't named, such as most elements' outer s, or in no orbital, as between the atoms. At the lowest empty state it is so large that the named shells are a poor description. Most metals' empty p shells aren't projected on, so their neighbours' counts and shares take in part of that weight.", "The empty d shell of Ba is projected on for the shares, and not for the counts.", "The d shell of Ba is wide enough to take in part of the neighbours' states, so its weight in the filled states can be too high.", "These states are calculated without spin–orbit coupling, which would split Ba 5p.", "The remaining notes are on the crystal's structure and ground state.", "The gap in r²SCAN is typically 20 to 30% too narrow, by our tests."], "values": {"filled_shells": {"Ba 5p": {"electrons_per_atom": 5.9, "centre_eV": -10.21, "lower_mark_eV": -10.5, "upper_mark_eV": -8.9}, "P 3p": {"electrons_per_atom": 1.1, "centre_eV": -4.37, "lower_mark_eV": -4.8, "upper_mark_eV": -3.0}, "O 2p": {"electrons_per_atom": 5.2, "centre_eV": -2.11, "lower_mark_eV": -5.2, "upper_mark_eV": -0.2}, "Cl 3p": {"electrons_per_atom": 5.8, "centre_eV": -1.77, "lower_mark_eV": -2.5, "upper_mark_eV": -1.1}}, "shares_within_0.3_eV_of_the_valence_band_top_percent": {"O 2p": 94, "Ba 5d": 2, "Cl 3p": 1, "the rest": 2}, "shares_within_0.3_eV_of_the_conduction_band_bottom_percent": {"Ba 5d": 66, "O 2p": 3, "P 3p": 1, "the rest": 29}, "shares_of_the_highest_filled_state_percent": {"O 2p": 95, "Ba 5d": 2, "Cl 3p": 2, "the rest": 2}, "shares_of_the_lowest_empty_state_percent": {"Ba 5d": 29, "O 2p": 2, "the rest": 69}}, "structure": {"cell": {"a": 10.303, "c": 7.664}, "sites": [["Ba", "4f", "1/3", "2/3", 0.0009], ["Ba", "6h", 0.0148, 0.2607, 0.25], ["P", "6h", 0.4073, 0.3709, 0.25], ["O", "6h", 0.1353, 0.6579, 0.25], ["O", "6h", 0.537, 0.1181, 0.25], ["O", "12i", 0.0868, 0.3567, 0.5863], ["Cl", "2b", 0, 0, 0]], "relaxed_in": "r²SCAN", "starting_structure": "a measured one from the Crystallography Open Database"}, "ground_state": {"method": "r²SCAN", "program": "our DFT code", "energy_above_hull_meV_per_atom": 0, "magnetic_order": "none"}, "notes_on_the_results": {"notes": ["The highest energy at which Ba 5p holds most of the states is −9.74 eV, and the next band begins 2.85 eV above that."]}, "run_times": {"this_property": ["Our DFT code, r²SCAN single point with density of states, 2 runs (42 atoms, 36 k-points, 392-point k-mesh for the density of states): 83 to 88 s each on 16 vCPUs (AMD EPYC).", "Of these, the runs added for the analysis of the shells (methods run: r²SCAN) used 23 vCPU-minutes.", "Of these, the runs added for the analysis of the band edges (methods run: r²SCAN) used 22 vCPU-minutes.", "A calculation may also rest on runs that weren't added for it."]}}